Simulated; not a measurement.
{"formula": "KAgP2O6", "space_group": "P2_1/c", "property": "lattice thermal conductivity", "of": {"temperature_K": 300}, "method": {"name": "the phonons' Boltzmann equation with three-phonon, four-phonon and isotope scattering, and wave-like tunnelling between branches, on forces from r²SCAN", "program": "The DFT code, and phono3py 4.13, with our own scripts for the force constants, the four-phonon rates and the isotopes' scattering", "known_error": "In our test of r²SCAN near 300 K on 7 crystals with such strongly damped phonons, it was typically a factor of 1.4 from the measured value, and mostly too low. Our first tests had four-phonon rates from the quartic constants alone. With this record's method, on r²SCAN's or r²SCAN+rVV10's forces from the DFT code, 68 crystals' conductivities near 300 K lay a median of 12% above their measured values, and missed them by a factor of 1.3 on average. Most of those have no molecular ion."}, "notes": ["The conductivity is a mean over directions, for the perfect lattice as it is at 0 K, whether or not that survives to this temperature.", "The force constants were fitted to the forces in 70 randomly displaced supercells, with Born charges found by perturbation theory with r²SCAN.", "The strongest bonds set the cubic forces' share, which says little of a loosely held atom.", "The carriers' medians are weighted by the heat that each mode carries, and that of the free path needn't be the product of the other two. These medians follow whichever modes still carry the heat, so more scattering can raise them.", "Branches are counted from the lowest at each wavevector.", "The phonons' mesh has 105 wavevectors, and a listed mode's share of the heat is that of all its equivalent wavevectors together. The modes nearest Γ also stand for the longer waves that the mesh misses, so their shares, and those of the lowest frequencies, depend on the mesh.", "Tunnelling between branches is in the conductivity, and is left out of the shares of the heat and of the medians.", "An element's sites are numbered in the order in which the structure lists them.", "Wavevectors q are in the reciprocal axes of the conventional cell.", "The remaining notes are on the crystal's structure and ground state.", "r²SCAN puts Cu's and Ag's filled d levels too high, so such a compound's gap is typically 0.8 to 1.5 eV too narrow, and can close."], "caution": "Some of these results are doubtful; see the notes after them.", "values": {"conductivity_W_per_m_K": 0.85, "conductivity_by_axis_W_per_m_K": {"a": 0.69, "b": 0.71, "c": 1.1}, "isotopically_pure_conductivity_W_per_m_K": 0.85, "conductivity_in_100_nm_grains_W_per_m_K": 0.8, "conductivity_by_axis_within_one_100_nm_grain_W_per_m_K": {"a": 0.63, "b": 0.67, "c": 1.1}, "frequency_below_which_heat_is_carried_in_100_nm_grains_cm-1": {"50%": 50, "90%": 737}, "percent_of_heat_by_the_lowest_three_branches_in_100_nm_grains": 42, "lattice_thermal_diffusivity_mm2_per_s": 0.44, "isochoric_heat_capacity_MJ_per_m3_K": 1.93, "heat_carriers": {"median_free_path_nm": 3.1, "median_speed_km_per_s": 1.6, "median_lifetime_ps": 2.4, "percent_of_heat_capacity_that_carries_half_the_heat": 1.9}, "frequency_below_which_heat_is_carried_cm-1": {"50%": 44, "90%": 735}, "percent_of_heat_by_frequency_cm-1": {"0 to 100": 66, "100 to 200": 6, "200 to 300": 1, "300 to 400": 4, "400 to 500": 4, "500 to 600": 4, "600 to 700": 5, "700 to 800": 4, "800 to 900": 1, "900 to 1000": 3, "over 1000": 2}, "percent_of_heat_by_branch": {"1": 20, "2": 17, "3": 9, "4": 3, "5": 4, "6": 1, "7 to 120": 45}, "modes_that_carry_the_most_heat": [{"branch": 3, "at": "q = (1/7, 0, 0)", "equivalent_wavevectors": 2, "frequency_cm-1": 27, "speed_km_per_s": 3.2, "lifetime_ps": 10, "percent_of_heat": 4.5}, {"branch": 2, "at": "q = (1/7, 0, 0)", "equivalent_wavevectors": 2, "frequency_cm-1": 18, "speed_km_per_s": 2.4, "lifetime_ps": 10, "percent_of_heat": 2.6}, {"branch": 1, "at": "q = (0, 1/3, 0)", "equivalent_wavevectors": 2, "frequency_cm-1": 15, "speed_km_per_s": 1.8, "lifetime_ps": 16, "percent_of_heat": 2.5}, {"branch": 2, "at": "q = (1/7, 0, −1/5)", "equivalent_wavevectors": 2, "frequency_cm-1": 23, "speed_km_per_s": 2.0, "lifetime_ps": 14, "percent_of_heat": 2.5}, {"branch": 2, "at": "q = (1/7, 1/3, 0)", "equivalent_wavevectors": 4, "frequency_cm-1": 25, "speed_km_per_s": 2.3, "lifetime_ps": 5.5, "percent_of_heat": 2.4}, {"branch": 1, "at": "q = (1/7, 1/3, 0)", "equivalent_wavevectors": 4, "frequency_cm-1": 22, "speed_km_per_s": 1.9, "lifetime_ps": 7.6, "percent_of_heat": 2.3}, {"branch": 1, "at": "q = (1/7, 0, 0)", "equivalent_wavevectors": 2, "frequency_cm-1": 15, "speed_km_per_s": 1.9, "lifetime_ps": 14, "percent_of_heat": 2.2}, {"branch": 1, "at": "q = (0, 0, 1/5)", "equivalent_wavevectors": 2, "frequency_cm-1": 20, "speed_km_per_s": 2.2, "lifetime_ps": 8.5, "percent_of_heat": 2.1}], "heat_capacity_weighted_anharmonic_linewidth_percent_of_frequency": 5.6, "cubic_forces_at_classical_thermal_displacements_percent_of_harmonic": 14, "four_phonon_percent_of_heat_carrying_phonons_scattering": 10, "tunnelling_percent_of_conductivity": 37}, "structure": {"cell": {"a": 6.007, "b": 13.156, "c": 7.502, "beta": 94.71}, "sites": [["K", "4e", 0.2047, 0.1715, 0.2689], ["Ag", "4e", 0.311, 0.0264, 0.6925], ["P", "4e", 0.187, 0.6313, 0.8505], ["P", "4e", 0.3498, 0.674, 0.4953], ["O", "4e", 0.0393, 0.1518, 0.5898], ["O", "4e", 0.177, 0.6718, 0.6478], ["O", "4e", 0.2369, 0.6245, 0.3339], ["O", "4e", 0.2849, 0.527, 0.8631], ["O", "4e", 0.3675, 0.7051, 0.9559], ["O", "4e", 0.4206, 0.1449, 0.9341]], "relaxed_in": "r²SCAN", "starting_structure": "a measured one from the Crystallography Open Database"}, "ground_state": {"method": "r²SCAN", "program": "dft", "energy_above_hull_meV_per_atom": 0, "magnetic_order": "none"}, "notes_on_the_results": {"notes": ["The isotopes' scattering is by Tamura's formula, with each atom's density of modes from our own sum over 8,333 wavevectors, in place of phono3py's widths.", "The four-phonon rates are our own sum of the golden rule. Beside the quartic constants, their amplitude has the cubic ones in second order, which cancel much of the quartic term where stiff bonds swing.", "Resonances, which the three-phonon rates already count, are subtracted from the four-phonon ones, and a rate that then falls below zero is set to zero.", "The conductivity along b may not be converged, since the mesh of phonons has no more wavevectors along b than the coarser one that checks it.", "The conductivity would be 7% higher without four-phonon scattering, and unchanged in the relaxation-time approximation.", "Our own correction for the longest sound waves, which phono3py's mesh samples poorly, gives 9% of the conductivity.", "The grains' walls are taken to scatter every phonon. The conductivity in grains includes 0.32 W/(m K) of tunnelling, which was calculated again with the walls' scattering added to the modes' widths. The values by axis within one grain include tunnelling.", "Tunnelling isn't calculated again for the mean values without four-phonon scattering and with one isotope of each element, but is held at 0.32 W/(m K).", "By the fitted force constants, the lowest optical mode at Γ is 36 cm⁻¹, moving the atoms mostly along a, with 38% of its kinetic energy on Ag, 30% on O, 19% on P (12% on P2) and 13% on K; and the lowest mode of the waves that double the cell, at q = (0, 1/2, 0), is 23 cm⁻¹, moving the atoms mostly along a, with 39% of its kinetic energy on Ag, 30% on O, 19% on P and 12% on K. Under 40 cm⁻¹ the fit can be off by tens of cm⁻¹, and can hide a weak instability. A mode can be low because its atoms are heavy, so these shares needn't show which atom is held most loosely.", "At 300 K its phonons are strongly damped. Heat then also shifts their frequencies, which is left out, and can change the value by a third or more.", "A separate calculation of its harmonic spectrum, by frozen waves, found no imaginary mode at its own wavevectors."]}, "run_times": {"this_property": ["Drawing of randomly displaced supercells: 4 s on 4 vCPUs (Intel Xeon).", "r²SCAN single point, 74 runs: from 14 s (120 atoms, 2 k-points) to 1.7 min (200 atoms, 6 k-points) on 16 vCPUs (Intel Xeon), summing to 42 min.", "r²SCAN DFPT permittivity and Born charges with their ground state (40 atoms, 18 k-points, further k-points of its own for the field's response): 77 s on 16 vCPUs (Intel Xeon).", "phono3py and our own script, phonon Boltzmann transport with three-phonon scattering and randomly sampled four-phonon processes, after a fit of force constants to given forces (40 atoms, 105 three-phonon q-points): 25 min on 16 vCPUs (AMD EPYC).", "Together these used 18 vCPU-hours."]}}